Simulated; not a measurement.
{"formula": "Cu2ZnSnSe4", "space_group": "I-4", "property": "band gap", "method": {"name": "HSE06, without phonons or spin–orbit coupling, but for the values that name the coupling", "program": "dft", "known_error": "In our tests on 80 compounds of Cu or Ag, HSE06 missed the measured gap by 0.35 eV on average, and was usually too narrow."}, "notes": ["The change that spin–orbit coupling makes to the gap is from HSE06 made self-consistent with it."], "values": {"band_gap_eV": 0.78, "gap_type": "direct", "valence_top_at": "Γ", "conduction_bottom_at": "Γ", "least_direct_gap_eV": 0.78, "band_gap_with_spin_orbit_eV": 0.7, "least_direct_gap_with_spin_orbit_eV": 0.7}, "measured": ["The measured band gap is 0.98 eV, at an unstated temperature, by diffuse reflectance, taken here to be of the form with space group I-4 (Gong et al., Physica Status Solidi (C), 2015).", "A measured gap includes the effects of vibrations and of spin–orbit coupling, which usually narrow it, and an optical one is lower again by the exciton's binding. Where the gap is indirect, a value that isn't said to be direct or indirect may be the lowest direct gap.", "Measured: band gap 1.0 eV (direct).", "Measured: band gap 0.93 eV (tetragonal (kesterite or stannite), 300 K, spectroscopic ellipsometry).", "Measured: band gap 0.95 eV (tetragonal (kesterite or stannite), 300 K, spectroscopic ellipsometry).", "Measured: band gap 1.0 eV (tetragonal)."], "structure": {"cell": {"a": 5.7, "c": 11.378}, "sites": [["Cu", "2a", 0, 0, 0], ["Cu", "2c", 0, 0.5, 0.25], ["Zn", "2b", 0, 0, 0.5], ["Sn", "2d", 0, 0.5, 0.75], ["Se", "8g", 0.2333, 0.259, 0.1201]], "relaxed_in": "r²SCAN", "starting_structure": "a calculated one from the Materials Project"}, "ground_state": {"method": "r²SCAN", "program": "dft", "energy_above_hull_meV_per_atom": 6, "band_gap_eV": 0.08, "band_gap_with_spin_orbit_eV": 0.0, "magnetic_order": "none"}, "run_times": {"this_property": ["HSE06 single point with band energies, 2 runs (8 atoms, 75 k-points): 46 s (bands at 1 k-point) and 76 s (bands at 3 k-points) on 16 vCPUs (AMD EPYC).", "HSE06 single point (8 atoms, 75 k-points): 43 s on 16 vCPUs (AMD EPYC).", "HSE06+SOC single point (8 atoms, 75 k-points): 5.5 min on 16 vCPUs (AMD EPYC).", "HSE06+SOC single point with band energies (8 atoms, 75 k-points, bands at 3 k-points): 3.0 min on 32 vCPUs (AMD EPYC).", "Together these used 3.8 vCPU-hours."]}}